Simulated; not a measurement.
{"formula": "Li2(NH3BH3)(BH4)2", "space_group": "Pnma", "property": "relaxed structure and formation energy", "method": {"name": "r²SCAN", "program": "dft", "known_error": "On compounds other than oxides and halides in our tests, it missed measured formation enthalpies by 0.06 eV per atom and volumes by 1.6% on average. Its competing phases and elements may have used any of our builds. Put on one zero, their energies agreed within 0.13 meV per atom in nine of ten, but about one magnetic run in fifty ended in another state."}, "notes": ["A learned potential took the relaxation's first steps, and DFT finished it. No distortion of lower symmetry was looked for, except any that an order of spins or orbitals brings, so the crystal may be unstable against one.", "The hull is built from a list of measured and predicted phases of these elements, in the same method. Most of those were relaxed by a learned potential and then loosely by DFT, which in a few left the potential's cell as it was.", "The formation energy leaves out zero-point energy, which matters with so much hydrogen, and in our tests those of compounds rich in N–H bonds lay 0.06 to 0.19 eV per atom below their measured enthalpies.", "A label such as B1 counts that element's sites, in the structure's order.", "The formation energy is relative to bcc Li, α-rhombohedral B, N₂ molecules and H₂ molecules.", "Our list of phases has no other structure of this formula, so none was compared.", "The relaxed crystal is itself among the listed phases, one from the Materials Project.", "The gap in r²SCAN is typically 20 to 30% too narrow, by our tests."], "values": {"formation_energy_eV_per_atom": -0.344, "energy_above_hull_meV_per_atom": 18, "cohesive_energy_eV_per_atom": 3.3, "band_gap_eV": 7.01, "gap_is_direct": true, "least_direct_gap_eV": 7.01, "density_g_per_cm3": 0.79, "volume_Å3_per_atom": 7.86, "magnetic_order": "none", "dimensions_of_bonding": 3, "is_polar": false, "nearest_neighbours_Å": {"N–H": 1.02, "B–H": 1.21, "Li–H": 1.95}, "neighbours": {"Li": "8 H at 1.95 to 2.27 Å", "B1": "3 H (2 at 1.21 and 1 at 1.22 Å) and 1 N at 1.59 Å", "B2": "4 H (1 at 1.21 and 3 at 1.22 Å)", "N": "3 H at 1.02 Å and 1 B at 1.59 Å", "H1, H5 and H6": "1 B at 1.22 Å and 2 Li at 2.06 to 2.27 Å", "H2 and H4": "1 N at 1.02 Å", "H3, H7 and H8": "1 B at 1.21 to 1.22 Å and 1 Li at 1.95 to 2.03 Å"}, "shortest_distances_of_other_pairs_Å": {"Li–B": 2.48, "Li–Li": 3.35}, "lowest_mixture_of_other_formulas": [{"formula": "LiBH4", "space_group": "Pnma", "share_of_atoms": 0.6, "formation_energy_eV_per_atom": -0.373, "structure_is_from": "the Materials Project"}, {"formula": "H2", "share_of_atoms": 0.3}, {"formula": "BN", "space_group": "P6_3/mmc", "share_of_atoms": 0.1, "formation_energy_eV_per_atom": -1.379, "structure_is_from": "the Materials Project"}], "energy_above_that_mixture_meV_per_atom": 18}, "structure": {"cell": {"a": 8.092, "b": 12.308, "c": 6.314}, "sites": [["Li", "8d", 0.169, 0.0775, 0.0231], ["B", "4c", 0.2176, 0.25, 0.8027], ["B", "8d", 0.094, 0.5723, 0.7749], ["N", "4c", 0.1441, 0.25, 0.5698], ["H", "4c", 0.1037, 0.25, 0.93], ["H", "4c", 0.2364, 0.25, 0.4599], ["H", "8d", 0.0477, 0.069, 0.2892], ["H", "8d", 0.0724, 0.1838, 0.5381], ["H", "8d", 0.0991, 0.5807, 0.9678], ["H", "8d", 0.1624, 0.0115, 0.7186], ["H", "8d", 0.1626, 0.6515, 0.701], ["H", "8d", 0.1961, 0.6701, 0.3214]], "relaxed_in": "r²SCAN", "before_relaxation": {"source": "a calculated one from the Open Quantum Materials Database", "space_group": "Pnma", "cell": {"a": 8.066, "b": 12.127, "c": 6.302}, "sites": [["Li", "8d", 0.1665, 0.0779, 0.0289], ["B", "4c", 0.2161, 0.25, 0.8121], ["B", "8d", 0.099, 0.5736, 0.78], ["N", "4c", 0.1442, 0.25, 0.5783], ["H", "4c", 0.1005, 0.25, 0.9388], ["H", "4c", 0.2385, 0.25, 0.4681], ["H", "8d", 0.0421, 0.0726, 0.2908], ["H", "8d", 0.0719, 0.1821, 0.5454], ["H", "8d", 0.0998, 0.5811, 0.9745], ["H", "8d", 0.1673, 0.012, 0.7236], ["H", "8d", 0.1715, 0.6543, 0.711], ["H", "8d", 0.1967, 0.6687, 0.3321]]}}, "notes_on_the_results": {"notes": ["No moments survive from a start with parallel spins.", "The band gap is direct, at a point near k = (0, 0, 0.29). Here k is in the reciprocal axes of the conventional cell."]}, "run_times": {"relaxation_and_ground_state": ["The learned potential PET-MAD, first guess at the structure, which DFT may not use (80 atoms): 32 s on 4 vCPUs (AMD EPYC).", "r²SCAN single point, 2 runs (80 atoms): 11 s (18 k-points, spin-polarised) and 12 s (72 k-points) on 16 vCPUs.", "r²SCAN relaxation (80 atoms, 18 k-points, 9 steps): 33 s on 16 vCPUs (Intel Xeon).", "r²SCAN single point with band energies, 3 runs (80 atoms, 18 k-points): from 12 s (bands at 7 k-points) to 14 s (bands at 15 k-points) on 16 vCPUs (Intel Xeon), summing to 40 s.", "Together these used 28 vCPU-minutes."]}}